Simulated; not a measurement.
{"formula": "ThMgSi2", "space_group": "I4_1/amd", "property": "optical response and colour of a metal", "method": {"name": "r²SCAN", "program": "dft", "known_error": "In our tests on 21 metals, its reflectance near 633 nm missed the measured one by 4 percentage points in the median, but by 19 to 28 in copper, TiN and AuAl₂, and in an earlier test by 38 in VN."}, "notes": ["The spectrum is that of independent particles, without local fields or spin–orbit coupling. The free electrons' damping isn't calculated, but taken as 0.1 eV. The transitions between bands are smeared by 0.1 eV, and their lifetimes, which would smooth peaks and dips, are left out.", "A reflectance is a flat surface's at normal incidence, and the colour is that of its mirror reflection in daylight. They and ε are means over polarisations. The film is free-standing and has that mean ε, and the sunlight is AM1.5G. The sphere is far smaller than the wavelength, and a value for a range is a mean over photon energy. The dip is the lowest clear local minimum from 390 to 750 nm, and its place is only rough.", "The lowest plasmon is taken as the first energy at which ε₁ rises through zero with an ε₂ under 2, or under 5 if that zero is sharp. The strongest peak of energy loss can lie far higher. Over 8 eV ε₁ often grazes zero, so the plasmon can be many eV wide, and another zero could have counted. Its energy hasn't been tested against measurement."], "structure": {"origin_choice": 2, "cell": {"a": 4.196, "c": 37.532}, "sites": [["Th", "8e", 0, 0.25, 0.296], ["Mg", "8e", 0, 0.25, 0.1251], ["Si", "8e", 0, 0.25, 0.7641], ["Si", "8e", 0, 0.25, 0.8268]], "relaxed_in": "r²SCAN", "starting_structure": "a calculated one, made by putting other elements into a structure from the Materials Project or the Crystallography Open Database and relaxing it with the learned potential PET-OMat"}, "values": {"unscreened_plasma_energy_of_free_electrons_eV": 3.22, "least_unscreened_plasma_energy_over_polarisations_eV": 3.17, "polarisation_of_plasmon_and_onset": "none, as they are those of the mean ε", "lowest_plasmon_eV": 15.26, "interband_onset_eV": null, "reflectance_percent": {"450 nm": 52, "550 nm": 54, "633 nm": 57, "650 nm": 57}, "permittivity_at_633_nm": {"ε1": -2.6, "ε2": 22}, "dip_in_reflectance": {"wavelength_nm": 400, "reflectance_percent": 50}, "interband_ε2": {"0.5 eV": 106, "0.75 eV": 58, "1 eV": 42, "1.25 eV": 30, "1.5 eV": 24, "2 eV": 21, "3 eV": 15, "5 eV": 8.5}, "plasmonic_quality_−ε1/ε2_at_633_nm": 0.12, "colour_CIELAB": {"L*": 79, "a*": 1, "b*": 3, "C*": 3}, "sunlight_absorbed_by_an_opaque_piece_percent": 39, "daylight_through_a_10_nm_film_percent": 23, "width_of_hyperbolic_range_eV": 0.0, "absorption_of_a_small_sphere_in_water_um2_per_um3": {"400 to 700 nm": 14, "700 to 1350 nm": 5.0}, "mean_interband_ε2_from_800_to_2500_nm": 47}, "ground_state": {"method": "r²SCAN", "program": "dft", "energy_above_hull_meV_per_atom": 0, "magnetic_order": "none"}, "notes_on_the_results": {"notes": ["With the transitions between bands, the lowest plasmon lies at 15.26 eV, where the mean ε₁ rises through zero and ε₂, with the free electrons' part, is 0.18.", "The mean ε₂ of the transitions between bands is already over 1 at 0.3 eV, the lowest energy that is looked at, so no onset is given. A clear window, in which it stays under 1 just above the plasmon, is looked for only where the plasmon lies under 5 eV.", "At 633 nm, depending on the polarisation, it reflects 55% across c and 62% along c, a contrast of 7 points.", "The absorption of a small sphere of it in water has no strong, clear peak between 0.5 and 5 eV, but rises to 63 μm² per μm³ by 5 eV. The sphere's plasmon needs ε₁ near −3.5 and a small ε₂.", "From 1.58 eV to 1.92 eV, ε₁ is negative for one polarisation and positive for another, and that is the widest of several such stretches. But to count as hyperbolic it has to be larger in size than ε₂ in both, and no such range is 0.05 eV wide. Within that stretch it comes nearest at 1.80 eV, where ε is 0.56 + 22i across c and −8.8 + 25i along c."]}, "run_times": {"this_property": ["r²SCAN single point with independent-particle optics (16 atoms, 256 k-points, 128-point k-mesh for the optics, 205 bands, k·p interpolation between the k-points): 65 s on 4 vCPUs (AMD EPYC)."]}}